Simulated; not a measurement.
{"formula": "SrYAg2", "space_group": "Amm2", "property": "electric field gradients and quadrupole couplings", "method": {"name": "r²SCAN", "program": "dft", "known_error": "In our tests on 74 crystals, 83 quadrupole couplings of various elements lay typically 10% from the measured ones, and within 25% four times in five, though small ones can be far off."}, "notes": ["The gradients are for atoms at rest. Vzz is the tensor's principal value of largest size. A coupling is the size of eQVzz/h, for the isotope's tabulated quadrupole moment Q (Stone, IAEA, INDC(NDS)-0833, 2021). A site's number counts its element's sites in the structure's order."], "caution": "Some of these results are doubtful; see the notes after them.", "values": {"sites": {"Sr": {"Vzz_1e21_V_per_m2": 3.09, "asymmetry": 0.76, "Vzz_axis": "along b", "isotope": "87Sr", "quadrupole_coupling_size_MHz": 22.8, "highest_NQR_line_MHz": 3.61}, "Y": {"Vzz_1e21_V_per_m2": 2.87, "asymmetry": 0.66}, "Ag1": {"Vzz_1e21_V_per_m2": -9.62, "asymmetry": 0.39}, "Ag2": {"Vzz_1e21_V_per_m2": 6.66, "asymmetry": 0.18}}}, "structure": {"cell": {"a": 4.886, "b": 3.957, "c": 11.369}, "sites": [["Sr", "2a", 0, 0, 0], ["Y", "2b", 0.5, 0, 0.2777], ["Ag", "2a", 0, 0, 0.7241], ["Ag", "2b", 0.5, 0, 0.571]], "relaxed_in": "r²SCAN", "starting_structure": "a guess, made by putting other elements into a known structure and scaling its cell"}, "ground_state": {"method": "r²SCAN", "program": "dft", "energy_above_hull_meV_per_atom": 82, "magnetic_order": "none"}, "notes_on_the_results": {"notes": ["At Y, Ag1 and Ag2, a coarser mesh of k-points may change the gradient by up to a quarter, or by 0.04 × 10²¹ V/m² where it is small."]}, "run_times": {"this_property": ["r²SCAN single point with electric field gradients, 2 runs (4 atoms): 20 s (3,600 k-points) and 53 s (9,000 k-points) on 16 vCPUs (Intel Xeon)."]}}